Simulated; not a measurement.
{"formula": "Nb2PdSe4S2", "space_group": "C2/m", "property": "electric field gradients and quadrupole couplings", "method": {"name": "r²SCAN+rVV10", "program": "dft", "known_error": "In our tests on 74 crystals, 83 quadrupole couplings of various elements lay typically 10% from the measured ones, and within 25% four times in five, though small ones can be far off."}, "notes": ["The gradients are for atoms at rest. Vzz is the tensor's principal value of largest size. A coupling is the size of eQVzz/h, for the isotope's tabulated quadrupole moment Q (Stone, IAEA, INDC(NDS)-0833, 2021). A site's number counts its element's sites in the structure's order."], "caution": "Some of these results are doubtful; see the notes after them.", "values": {"sites": {"Pd": {"Vzz_1e21_V_per_m2": null}, "Nb": {"Vzz_1e21_V_per_m2": 4.65, "asymmetry": 0.77, "Vzz_axis": "at 45° to its shortest bond (to S)", "isotope": "93Nb", "quadrupole_coupling_size_MHz": 36.0, "highest_NQR_line_MHz": 5.7}, "Se1": {"Vzz_1e21_V_per_m2": -13.0, "asymmetry": 0.96}, "Se2": {"Vzz_1e21_V_per_m2": 11.6, "asymmetry": 0.09}, "S": {"Vzz_1e21_V_per_m2": -1.34, "asymmetry": 0.68, "isotope": "33S", "quadrupole_coupling_size_MHz": 2.25, "highest_NQR_line_MHz": 1.21}}}, "structure": {"cell": {"a": 12.508, "b": 3.358, "c": 10.316, "beta": 116.9}, "sites": [["Pd", "2a", 0, 0, 0], ["Nb", "4i", 0.3153, 0, 0.7023], ["Se", "4i", 0.0079, 0, 0.2423], ["Se", "4i", 0.2194, 0, 0.1271], ["S", "4i", 0.3325, 0, 0.4598]], "relaxed_in": "r²SCAN+rVV10", "starting_structure": "a calculated one from the Open Quantum Materials Database"}, "ground_state": {"method": "r²SCAN+rVV10", "program": "dft", "energy_above_hull_meV_per_atom": 7, "magnetic_order": "none"}, "notes_on_the_results": {"notes": ["In 10²¹ V/m², Vzz comes out as −2.95 (asymmetry 0.37) at Pd. That isn't given as a value, since it's what is left of large parts that cancel, on which our codes have disagreed.", "By Löwdin's projections, Nb's d orbitals hold 3.94 electrons, and dxy + dx²−y² − (dxz + dyz)/2 − dz² is +0.11, with z along the axis of Vzz. These counts move charge from anions to cations, so they compare only between sites with like neighbours, and to about 0.03 electron. A positive imbalance makes Vzz more positive, but uneven p orbitals, which aren't counted, often outweigh it.", "At Se1, Se2 and S, a coarser mesh of k-points may change the gradient by up to a quarter, or by 0.04 × 10²¹ V/m² where it is small.", "Where the asymmetry is near 1, Vzz's sign and axis say little."]}, "run_times": {"this_property": ["r²SCAN+rVV10 single point with electric field gradients, 2 runs (9 atoms): 21 s (2,100 k-points) and 42 s (1,152 k-points) on 16 vCPUs.", "r²SCAN+rVV10 single point (9 atoms, 432 k-points): 26 s on 16 vCPUs (Intel Xeon).", "Together these used 24 vCPU-minutes."]}}